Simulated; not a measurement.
{"formula": "Sr2ZnO2Br2", "space_group": "I4/mmm", "property": "effective masses", "method": {"name": "r²SCAN+rVV10 without spin–orbit coupling or phonons, as the bare bands' conductivity masses, averaged over each edge's carriers at 300 K", "program": "The DFT code and BoltzTraP2 26.3.1", "known_error": "In our tests against HSE06 with spin–orbit coupling, r²SCAN's mean masses were 8% off for the electrons of 12 semiconductors and 13% off for the holes of nine, which were mostly too light."}, "notes": ["A carrier's mass is the harmonic mean over directions.", "The distance to the next band is the least at one k-point, among the states within 0.1 eV of the edge.", "Values are capped at 50 mₑ. A heavier mass is only rough, and the interpolation's noise can make it far too light.", "Coordinates of k are in the reciprocal axes of the conventional cell.", "The remaining notes are on the crystal's structure and ground state.", "The gap of an oxide of Zn, Cd, In or tetravalent Sn in r²SCAN+rVV10 is often half the real one."], "caution": "Some of these results are doubtful; see the notes after them.", "structure": {"cell": {"a": 4.079, "c": 16.435}, "sites": [["Sr", "4e", 0, 0, 0.4015], ["Zn", "2a", 0, 0, 0], ["O", "4c", 0, 0.5, 0], ["Br", "4e", 0, 0, 0.1785]], "relaxed_in": "r²SCAN+rVV10", "starting_structure": "a calculated one, made by putting other elements into a structure from the Materials Project or the Crystallography Open Database and relaxing it with the learned potential PET-OMat"}, "values": {"electron_mass_mₑ": 0.39, "electron_masses_by_direction_mₑ": {"in the ab plane": 0.32, "along c": 0.73}, "electron_density_of_states_mass_mₑ": 0.4, "effective_density_of_conduction_states_at_300_K_per_cm3": 6.2e+18, "conduction_bottom_at": "Γ", "distance_to_the_next_conduction_band_eV": 1.09, "hole_mass_mₑ": 0.74, "hole_masses_by_direction_mₑ": {"in the ab plane": 0.49, "along c": "over 50"}, "hole_density_of_states_mass_mₑ": 1.9, "effective_density_of_valence_states_at_300_K_per_cm3": 6.4e+19, "valence_top_at": "zone-boundary point k = (0.5, 0.5, 0.5)", "distance_to_the_next_valence_band_eV": 1.47}, "ground_state": {"method": "r²SCAN+rVV10", "program": "dft", "energy_above_hull_meV_per_atom": 5, "magnetic_order": "none"}, "notes_on_the_results": {"notes": ["Holes, whose edge lies at the zone-boundary point k = (0.5, 0.5, 0.5): 0.49 mₑ in the ab plane and over 100000 along c, with a harmonic mean of 0.74. Their density-of-states mass, with all bands and valleys, is 1.87 mₑ. At the edge's own wavevector, the next band lies 1.53 eV lower. Among the states within 0.1 eV of the edge, that vertical distance falls to about 1.47 eV.", "HSE06 puts the valence top at zone-boundary point k = (0.5, 0.5, 0), so the holes' masses may differ from these.", "The remaining notes are on the crystal's structure and ground state.", "The crystal's strongest bonds, judged by their lengths, formed layers before its relaxation, and now form a three-dimensional network."]}, "run_times": {"this_property": ["r²SCAN+rVV10 single point with band energies, 4 runs (7 atoms, 64 k-points): from 7 s (bands at 1 k-point) to 18 s (bands at 106 k-points) on 4 vCPUs (Intel Xeon), summing to 53 s.", "r²SCAN+rVV10 single point with band energies, 3 runs (7 atoms, 64 k-points): from 8 s to 16 s (both of those: bands at 320 k-points) on 16 vCPUs (Intel Xeon), summing to 36 s.", "BoltzTraP2, band interpolation and Boltzmann transport (7 atoms, 2 bands, 345 irreducible k-points): 16 s on 4 vCPUs (AMD EPYC).", "Together these used 14 vCPU-minutes."]}}